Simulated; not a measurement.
{"step": "SiI2OCH(CH3)2* → CH3CH(CH3)O* + SiI2*", "face": "C54-TiSi₂(111)", "about": "Part of a network of reactions for the thermal atomic layer deposition of TiSi2 on itself. The slab was cut from the crystal at rev-vdW-DF2's lattice (a = 4.805, b = 8.267, c = 8.541 Å), and is 6.9 Å thick, with its lowest 42% of atoms held and Si outermost. In rev-vdW-DF2 it had the lowest surface energy of 26 endings of 9 low-index faces that aren't polar, each in its smallest cell, at chemical potentials midway between those of the film's equilibria with its two neighbouring solids. In rev-vdW-DF2's tests of this slab with Cl, CO and an adatom, a finer k-mesh than the energies' moved an energy of adsorption by up to 0.01 eV (1.1%), a wider cell (where the site was the same) by 0.006 eV (0.5%), and more held layers by 0.04 eV (3.5%), where the percentages are of those energies' mean size. The film is taken to be this form of the crystal, though it may grow in another, or be amorphous.", "method": "Plane-wave PAW DFT in our DFT code. rev-vdW-DF2 made the structures and vibrations, from starts that learned potentials proposed, and r²SCAN+rVV10, optB88-vdW and RPBE are single points on those structures. optB88-vdW is close kin to rev-vdW-DF2, so their agreement shows little, and RPBE has no dispersion, so it binds large fragments too weakly. A star marks what is adsorbed. Each fragment is alone in its cell on a clean face, where a film that grows is crowded and rough. Energies are electronic, with no zero-point energy unless they say so. The slab is Ti24Si48, with its lowest 30 atoms held, in a cell of 1.36 nm² by 25 Å, with a dipole correction. Its k-mesh is 2×2 shifted for structures and 3×3 for energies, which are extrapolated from a Gaussian smearing of 0.2 eV. Each energy had a search for lower electronic states. rev-vdW-DF2's also tested for a magnet, and the other methods have spin only where it found one. Wavenumbers are with the slab held still, so by the reduced mass the stretch of a bond to one of its atoms is too low, by up to about half where that atom is much the lighter. Reactants and products are each at their lowest found, and apart, from runs that aren't among those timed here. Atoms count as bonded within 1.22 times the sum of their covalent radii plus 0.1 Å, and hollows of different stacking aren't told apart.", "search": "The learned potential PET-MAD began 18 scans and 40 guesses with the bonds half made, and refined the lowest, which it also tried at 24 other places. Another learned potential climbed from 32 copies of the lowest tops. DFT tried 4 of the lowest paths, and a lower one may exist. Moves between sites and conformers are taken to be faster than the step. One calculator jumped between all these structures, which is the likely cause of any warning on its trajectory's energy.", "known_errors": ["Against 15 barriers of small molecules on Ru, Rh, Ir and NiAl, derived from measurements (three are those of functionals that match molecular beams, one of them RPBE), the mean absolute error was 0.41 eV (46% of the mean size) in rev-vdW-DF2, 0.50 (55%) in r²SCAN+rVV10, 0.35 (39%) in optB88-vdW and 0.16 (18%) in RPBE. On average rev-vdW-DF2 put the 7 from the gas 0.56 eV (77%) too low, the 5 splittings on the surface 0.29 eV (31%) too low and the 3 recombinations 0.28 eV (22%) too high. In rev-vdW-DF2, 29 differences between them of over 0.2 eV (0.87 on average) were 58% off, and 86% had the right sign. So rev-vdW-DF2 missed our pass mark (0.2 eV and 25%, with differences under 50% off and 85% right in sign). RPBE met it. Trends between faces are barely tested. No measured case had a halogen, a precursor or a large ligand, or was on Mo or a silicide.", "A random 162 steps were searched again on PET-MAD alone, about three times as hard and from another seed. In rev-vdW-DF2 its top was over 0.1 eV lower (about 14% of a typical barrier) in 24, and that much higher in 11. Only 10 of the lower ones were converged saddles that lead to the products, and those were at most 0.5 eV lower.", "As a test of the program alone, VASP made r²SCAN+rVV10 single points on the same structures for 1099 steps of smaller fragments without spin. Its barriers differed from our DFT code's by a mean 0.004 eV (0.6% of their mean size), and by at most 0.03."], "outcome": "The top is a saddle that was converged on DFT's forces, with a negative curvature along its mode. DFT relaxations from its two sides gave the structures before and after it. Those could stop at 0.05 eV/Å, so either may be a shelf and no true minimum.", "top_above_the_reactants_eV": {"rev-vdW-DF2": 0.56, "r²SCAN+rVV10": 0.58, "optB88-vdW": 0.55, "RPBE": 0.4, "range": "0.18 eV, 34% of their mean size (0.03 eV without RPBE)"}, "reaction_energy_eV": {"rev-vdW-DF2": 0.26, "r²SCAN+rVV10": 0.28, "optB88-vdW": 0.33, "RPBE": 0.24, "range": "0.09 eV, 32% of their mean size (0.07 eV without RPBE)", "signs": "agree"}, "rates": {"about": "By transition-state theory, at kT/h over the highest in free energy of the top and the two sides, with no tunnelling, diffusion or count of equivalent paths. Where two fragments meet, a constant is per site, and is to be multiplied by both coverages. The adsorbate's atoms vibrate harmonically on a rigid slab, with imaginary modes and those under 50 cm⁻¹ raised to that, which understates the entropy of what is loosely bound.", "°C": [200, 300, 400], "forward": {"rev-vdW-DF2_zero_point_change_to_the_top_eV": -0.02, "rev-vdW-DF2_prefactor_over_the_top_at_300_°C_per_s": "8.5e+12", "log10_rate_constant_per_s": {"rev-vdW-DF2": [7.1, 8.2, 8.9], "r²SCAN+rVV10": [7.0, 8.0, 8.8], "optB88-vdW": [7.2, 8.3, 9.0], "RPBE": [8.8, 9.6, 10.1], "range": [1.8, 1.6, 1.3], "range_without_RPBE": [0.2, 0.3, 0.2]}}, "backward": {"rev-vdW-DF2_zero_point_change_to_the_top_eV": 0.0, "rev-vdW-DF2_prefactor_over_the_top_at_300_°C_per_s": "3.8e+12", "log10_rate_constant_per_s": {"rev-vdW-DF2": [9.4, 10.0, 10.4], "r²SCAN+rVV10": [9.5, 10.0, 10.4], "optB88-vdW": [10.3, 10.7, 11.0], "RPBE": [10.8, 11.2, 11.4], "range": [1.4, 1.2, 1.0], "range_without_RPBE": [0.9, 0.7, 0.6]}}}, "in_rev-vdW-DF2": {"apart": {"SiI2OCH(CH3)2*": "O to 1 Si; Si to 1 Si and 1 Ti", "CH3CH(CH3)O*": "O to 1 Si and 1 Ti", "SiI2*": "Si to 2 Si and 1 Ti"}, "along_the_path": {"before": {"eV_against_the_top_on_the_structures_mesh": -0.57, "parting_O11–Si12_Å": 1.79, "bonded": "O to 1 Si; Si to 1 Si and 1 Ti"}, "top": {"eV_against_the_top_on_the_structures_mesh": 0.0, "parting_O11–Si12_Å": 3.35, "bonded": "O to 1 Si; Si to 1 Si and 1 Ti"}, "after": {"eV_against_the_top_on_the_structures_mesh": -0.16, "parting_O11–Si12_Å": 4.2, "bonded": "O to 1 Si and 1 Ti; Si to 1 Si and 1 Ti"}}, "at_the_top": {"bonds_to_the_slab_Å": {"O11–Si(s)": [1.65], "Si12–Si(s)": [2.44], "Si12–Ti(s)": [2.49]}, "own_bonds_Å": {"C1–C5": 1.52, "C5–C7": 1.52, "C5–O11": 1.45, "Si12–I13": 2.5, "Si12–I14": 2.52}, "bader_charge_e": -1.07, "bader_charges_e": {"C1": 0.03, "C5": 0.49, "C7": 0.01, "O11": -1.36, "Si12": 0.62, "I13": -0.44, "I14": -0.44}, "work_function_eV": {"clean": 4.68, "with_it": 4.62}, "d_band_centre_of_the_bonded_atoms_when_clean_eV": 1.13, "largest_move_of_a_slab_atom_Å": 0.22, "wavenumbers_cm-1": "75i 17 22 27 45 56 60 63 82 106 123 202 235 269 284 314 371 384 447 532 839 902 914 957 1089 1124 1147 1310 1316 1346 1363 1421 1425 1436 1447 2913 2929 2938 2999 3006 3012 3025", "structure_Å": "C1 0.00 0.00 3.43; H2 -0.09 0.48 4.42; H3 0.45 0.72 2.74; H4 0.67 -0.86 3.53; C5 -1.37 -0.44 2.93; H6 -1.81 -1.16 3.63; C7 -2.32 0.72 2.73; H8 -1.91 1.46 2.02; H9 -3.30 0.38 2.35; H10 -2.49 1.23 3.69; O11 -1.15 -1.17 1.70; Si12 -3.16 -3.85 1.45; I13 -2.03 -5.52 2.93; I14 -4.70 -2.61 3.01; Si(s) -1.69 -1.33 0.15; Ti(s) -2.95 -3.35 -0.98; Si(s) -4.62 -5.20 0.04"}}, "run_times": ["a search for a fragment's poses with the learned potential PET-MAD (86 atoms): 863 s on 16 vCPUs (Intel Xeon).", "a search for a step's saddles with the learned potential PET-MAD (86 atoms): 796 s on 16 vCPUs (AMD EPYC).", "rev-vdW-DF2 search for a saddle and its ends in our DFT code, with the learned potential PET-MAD choosing the steps, 2 runs (86 atoms): 464 to 6,138 s each on 16 vCPUs (Intel Xeon).", "rev-vdW-DF2 relaxation of a slab in our DFT code (72 atoms): 25 s on 16 vCPUs (AMD EPYC).", "rev-vdW-DF2 single point on a slab in our DFT code, with a search for lower electronic states, 3 runs (72 to 86 atoms): 14 to 429 s each on 16 vCPUs (AMD EPYC).", "r²SCAN+rVV10 single point on a slab in our DFT code, with a search for lower electronic states, 2 runs (72 to 86 atoms): 85 to 130 s each on 16 vCPUs (AMD EPYC).", "optB88-vdW single point on a slab in our DFT code, with a search for lower electronic states, 2 runs (72 to 86 atoms): 27 to 52 s each on 16 vCPUs (AMD EPYC).", "RPBE single point on a slab in our DFT code, with a search for lower electronic states, 2 runs (72 to 86 atoms): 19 to 49 s each on 16 vCPUs (AMD EPYC, Intel Xeon).", "searches for saddles and their ends with a learned potential, and not DFT (86 atoms): 39 s on one shared H100.", "rev-vdW-DF2 force constants of an adsorbate by finite differences in our DFT code, 3 runs (86 atoms): 331 to 916 s each on 16 vCPUs (AMD EPYC, Intel Xeon)."]}